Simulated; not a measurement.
{"property": "formation energy and charge levels of a defect in a 2D semiconductor or insulator", "host": "monolayer MoTe₂ (2H)", "formula": "MoTe2", "defect": "P on a site of Mo", "symbol": "P_Mo", "series": ["Atoms on a site of Mo, in monolayer MoTe₂, with what is put in changing", "Monolayers with P on the site of a cation, with the host changing"], "method": "Plane-wave PAW DFT in our DFT code, on a free-standing monolayer that repeats only in its plane, with no symmetry and no vibrations. r²SCAN+rVV10 made 99 rough relaxations in a cell of 36 sites at one k-point, from different sites, remade bonds, random moves and net spins, and from the lowest neutral shapes among 120 relaxations in the learned potential PET-MAD and in another. r²SCAN+rVV10 relaxed the lowest few at each charge in the main cell of 108 sites at Γ, and HSE06, which has no dispersion here, relaxed the lowest few of those, and each charge's shape at the next. r²SCAN+rVV10 also tried HSE06's lowest. rev-vdW-DF2 relaxed only r²SCAN+rVV10's lowest, or failing that HSE06's. Each of these three functionals has its own lattice, which is held. Forces were brought under 0.025 eV/Å. The charges from −2 to +2 were tried. The screened hybrid is a single point on HSE06's structure. It is r²SCAN with a share of exact exchange that follows the sheet's calculated screening, from 5% at short range to 100% at long range. Spin–orbit coupling is only in the values that name it, which are single points with any moment along the normal. Each listed charge's lowest state in the main cell was tested by our DFT code's search for lower electronic states. A charged cell is corrected to a lone defect by our own form of the dielectric-slab correction (after Komsa and others, Phys. Rev. X 4, 031044), with r²SCAN+rVV10's static polarisabilities and the far atoms' potentials.", "lab_check_and_known_error": "This kind missed its lab check for levels, sites and ionisation energies, and passed it for the type of doping. The levels were measured by tunnelling in Mo and W dichalcogenides on substrates, while these sheets are free, and are themselves uncertain by 0.1 to 0.35 eV. With spin–orbit shifts added, HSE06's one-electron levels missed 21 measured depths by 0.30 eV on average (14% of the gap, against a mark of 10%), mostly by being shallower, and ordered 87% of clearly different pairs rightly. Its charge transition levels missed 12 by 0.29 eV (15%), the screened hybrid's by 0.27 (14%), and both ordered only 55% rightly. HSE06 had the measured type of doping in 24 of 26 cases, and the site, shape or spin in 10 of 14, some of them measured on thicker crystals, and two hosts' ionisation energies missed by 3% on average. Before doubtful measurements were set aside those were 25 of 29, 10 of 15 and, for three hosts, 6%. No formation energy was checked against a measurement. In r²SCAN+rVV10, and mostly in Mo and W dichalcogenides, a cell about twice as large moved formation energies and levels by 0.02 eV on average (under 1% of the mean energy or gap), though a shallow carrier's can move by 0.2. In that functional VASP repeated 49 formation energies to 0.02 eV on average (0.7% of their mean size), and 99 levels to under 0.01 eV (0.3% of the gap). In 59 cases from across this kind, a search with three times the starts found an HSE06 state that was over 0.1 eV lower (4% of a typical gap) at 10 of 195 charges, by up to 0.85 eV, though at none in a Mo or W dichalcogenide.", "definitions": "A defect counts as named while its guests stay near their sites and no other atom leaves its own by most of a bond. Other defects of the same atoms, such as swaps, weren't searched in full. Charge transition levels are thermodynamic, between the lowest shapes and spins found at each charge, and include the weakly screened energy of charging a sheet in vacuum. Of the band gaps, only the screened hybrid's and G₀W₀'s have that energy too, so a level just beyond another method's edge (a negative depth) can be inside a free sheet's gap. The screened hybrid's depths can be a few tenths of an eV too large, as its gap is mostly wider than G₀W₀'s and lacks spin–orbit coupling. A substrate or a dielectric would narrow the gap, and make donors and acceptors shallower. A carrier spreads over the cell if its mean weight on the outer half of the atoms is over 60% of that on all. A charge that is only such a carrier isn't counted, and a method that doesn't hold a charge has no value for its levels. A defect that is positive at mid-gap acts as a donor, and one that is negative as an acceptor, while a neutral one may still be a deep trap. There two charges are given where a level lies within 0.1 eV, and a neutral defect's spread carrier counts as given up. The screening length is 2π times the in-plane polarisability. One-electron levels are Kohn–Sham eigenvalues above that method's valence band, aligned by the far atoms with no charge correction. They're among the ten bands on either side of the last filled one, less those that spread over the cell. Without spin or spin–orbit coupling each holds two electrons. HSE06's solid reservoirs have r²SCAN+rVV10's cells, which are scaled to its own minimum unless they hold layers, chains or molecules. In a limit that is rich in one of the host's elements, the monolayer sets the other's, and no further compound is considered. A method in which the monolayer is unstable against its elements has no such limits. Heights count from the bent sheet, and nearest atoms are in Å from the defect's middle, with z along the normal. Moments are Hirshfeld's. A small v is a vacancy.", "notes": ["P_Mo(0) has opposed moments in HSE06, which favours them, so it may be a broken-symmetry stand-in for the true spin state. Its largest moment is 0.6 μB there, and 0.5 in r²SCAN+rVV10.", "P_Mo(-1) has opposed moments in HSE06, which favours them, so it may be a broken-symmetry stand-in for the true spin state. Its largest moment is 0.5 μB there, and 0.0 in r²SCAN+rVV10.", "P_Mo(-2) has opposed moments in HSE06, which favours them, so it may be a broken-symmetry stand-in for the true spin state. Its largest moment is 0.7 μB there, and 0.5 in r²SCAN+rVV10.", "In HSE06 the level to the charge +2 lies well inside the valence band, and isn't listed."], "host_values": {"lattice_constants_Å": {"HSE06": [3.512], "r²SCAN+rVV10": [3.54], "rev-vdW-DF2": [3.538]}, "bonds_in_HSE06_Å": {"Mo–Te": [2.7]}, "band_gap_eV": {"HSE06": 1.57, "screened hybrid": 1.9, "r²SCAN+rVV10": 1.17, "rev-vdW-DF2": 1.11, "r²SCAN+rVV10 with spin–orbit coupling": 1.04, "G₀W₀ from r²SCAN, on HSE06's structure": 1.67}, "valence_band_from_the_vacuum_eV": {"HSE06": -5.22, "screened hybrid": -5.4, "r²SCAN+rVV10": -5.08, "rev-vdW-DF2": -5.08, "r²SCAN+rVV10 with spin–orbit coupling": -4.95}, "static_screening_length_in_r²SCAN+rVV10_Å": 67.6, "carriers_trapped_by_the_perfect_sheet": {"about": "In the same cells and methods, the sheet with no defect was searched for a pair of holes or of electrons that traps itself, from joined atoms and broken bonds, and in HSE06 for a single carrier, from a few distortions. A positive depth means that they are lower trapped than in the band, and a negative one that the state is metastable. No barrier to trapping was calculated, and none of this was checked against a measurement.", "states": [{"carriers": "an electron", "structure_in_HSE06": "No bond is made or broken. The largest moment is 0.78 μB, on Mo.", "transition": "(0/-1)", "below_the_conduction_band_eV": {"HSE06": -0.06, "screened hybrid": 0.02}}, {"carriers": "two electrons", "structure_in_HSE06": "No bond is made or broken. The largest moment is 0.80 μB, on Mo.", "transition": "(0/-2)", "below_the_conduction_band_eV": {"HSE06": -0.33, "screened hybrid": -0.24}}]}, "formation_energy_eV_per_formula_unit": {"HSE06": -1.0, "r²SCAN+rVV10": -0.66, "rev-vdW-DF2": -0.53}}, "formation_energy_when_neutral_eV": {"from black P and bcc Mo": {"HSE06": 3.41, "r²SCAN+rVV10": 3.15, "rev-vdW-DF2": 2.94}, "on the two limits": "They are lower bounds, since a guest's own compounds with the host's elements may form first, which can raise them by several eV.", "Mo-rich, with P from black P": {"HSE06": 3.41, "r²SCAN+rVV10": 3.15, "rev-vdW-DF2": 2.94}, "Te-rich, with P from black P": {"HSE06": 2.41, "r²SCAN+rVV10": 2.49, "rev-vdW-DF2": 2.41}}, "charge_with_the_Fermi_level_at_mid_gap": {"HSE06": "0", "screened hybrid": "0", "r²SCAN+rVV10": "0", "rev-vdW-DF2": "0 or -1"}, "charges_stable_within_the_gap": {"HSE06": [1, 0, -1], "screened hybrid": [1, 0, -1]}, "charge_transition_levels": [{"transition": "(+1/0)", "from_the_vacuum_eV": {"HSE06": -5.02, "screened hybrid": -4.97, "r²SCAN+rVV10": -5.02, "rev-vdW-DF2": -5.1, "r²SCAN+rVV10 with spin–orbit coupling": -4.99}, "above_the_valence_band_eV": {"HSE06": 0.19, "screened hybrid": 0.42, "r²SCAN+rVV10": 0.06, "rev-vdW-DF2": -0.02, "r²SCAN+rVV10 with spin–orbit coupling": -0.05}, "below_the_conduction_band_eV": {"HSE06": 1.38, "screened hybrid": 1.48, "r²SCAN+rVV10": 1.12, "rev-vdW-DF2": 1.13, "r²SCAN+rVV10 with spin–orbit coupling": 1.09}}, {"transition": "(0/-1)", "from_the_vacuum_eV": {"HSE06": -4.31, "screened hybrid": -4.3, "r²SCAN+rVV10": -4.36, "rev-vdW-DF2": -4.46, "r²SCAN+rVV10 with spin–orbit coupling": -4.34}, "above_the_valence_band_eV": {"HSE06": 0.91, "screened hybrid": 1.1, "r²SCAN+rVV10": 0.71, "rev-vdW-DF2": 0.62, "r²SCAN+rVV10 with spin–orbit coupling": 0.61}, "below_the_conduction_band_eV": {"HSE06": 0.66, "screened hybrid": 0.81, "r²SCAN+rVV10": 0.46, "rev-vdW-DF2": 0.49, "r²SCAN+rVV10 with spin–orbit coupling": 0.43}}, {"transition": "(-1/-2)", "from_the_vacuum_eV": {"HSE06": -3.35, "screened hybrid": -3.33, "r²SCAN+rVV10": -3.35, "rev-vdW-DF2": -3.35, "r²SCAN+rVV10 with spin–orbit coupling": -3.34}, "above_the_valence_band_eV": {"HSE06": 1.86, "screened hybrid": 2.07, "r²SCAN+rVV10": 1.73, "rev-vdW-DF2": 1.73, "r²SCAN+rVV10 with spin–orbit coupling": 1.6}, "below_the_conduction_band_eV": {"HSE06": -0.29, "screened hybrid": -0.16, "r²SCAN+rVV10": -0.55, "rev-vdW-DF2": -0.62, "r²SCAN+rVV10 with spin–orbit coupling": -0.57}, "notes_on_the_results": {"caution": ["In HSE06 and the screened hybrid the perfect sheet's own level for trapped electrons is deeper than this one or within 0.2 eV of it, so in this step the defect holds them little better, if at all."]}}], "agreement_of_the_methods": "HSE06, r²SCAN+rVV10 and rev-vdW-DF2 agree on the sign of the formation energy from the elements, and span 0.47 eV, or 14% of the largest. HSE06, screened hybrid, r²SCAN+rVV10 and rev-vdW-DF2 agree on its charge at mid-gap, though a level lies close to there. From the vacuum, the 4 functionals' (+1/0) levels span 0.13 eV, or 8% of HSE06's gap. From the vacuum, the 4 functionals' (0/-1) levels span 0.16 eV, or 10% of HSE06's gap. From the vacuum, the 4 functionals' (-1/-2) levels span 0.02 eV, or 1% of HSE06's gap.", "states": [{"charge": 1, "method": "HSE06", "net_spin_μB": 2, "structure": "One P lies 0.22 Å along the normal and 1.02 Å sideways from a site of Mo, with 4 Te at 2.60 (×2) and 2.63 (×2) Å and 2 Mo at 2.72 Å. From it, that site's other neighbours are 2 Te at 2.95 and 3.85 Å. Of the host's atoms, these have drawn together: Te–Te from 3.57 to 3.11 Å.", "largest_moments_μB": ["Mo 0.46", "Mo 0.46", "Te 0.43", "Mo 0.41", "Mo 0.41", "Mo 0.08", "Mo 0.08"], "Bader_charges_e": ["P -0.28"], "one_electron_levels_in_the_gap_eV": {"HSE06": ["1.12 (×2): up, empty, 54% on Mo, 40% on Te", "1.46: up, empty, 60% on Mo, 38% on Te", "0.11: down, filled, 53% on Te, 40% on Mo, 6% on P", "0.79: down, empty, 71% on Mo, 27% on Te", "0.86: down, empty, 63% on Te, 35% on Mo", "1.38: down, empty, 50% on Mo, 46% on Te"], "r²SCAN+rVV10 with spin–orbit coupling": ["0.31: empty", "0.39: empty", "0.69: empty", "0.73: empty", "0.87: empty"]}, "charge_correction_eV": 0.65, "nearest_atoms": ["P 0.00 0.00 -0.24", "Te 0.00 2.79 -1.20", "Te 1.97 -0.06 -1.95", "Te -1.97 -0.06 -1.95", "Te 1.82 0.04 1.66", "Te -1.82 0.04 1.65", "Mo 1.73 -2.09 -0.10", "Mo -1.73 -2.09 -0.10", "Te 0.00 3.21 1.89", "Te 0.00 -3.09 -1.92", "Te 0.00 -3.04 1.74", "Mo 3.66 0.98 -0.05", "Mo -3.66 0.98 -0.05", "Mo -1.82 4.21 0.13", "Mo 1.82 4.21 0.13"], "next_states_found": [{"higher_by_eV": {"HSE06": 0.07}, "net_spin_μB": 0, "structure": "One P lies 0.20 Å along the normal and 1.03 Å sideways from a site of Mo, with 4 Te at 2.59, 2.62 (×2) and 2.63 Å and 2 Mo at 2.70 and 2.73 Å. From it, that site's other neighbours are 2 Te at 3.02 and 3.87 Å. Of the host's atoms, these have drawn together: Te–Te from 3.57 to 3.15 Å. Its moments are opposed (a broken-symmetry state), so this isn't a true gap between multiplets."}, {"higher_by_eV": {"HSE06": 0.26}, "net_spin_μB": 0, "structure": "One P lies 0.30 Å along the normal and 1.00 Å sideways from a site of Mo, with 4 Te at 2.56, 2.58, 2.64 and 2.67 Å and 2 Mo at 2.71 Å. From it, that site's other neighbours are 2 Te at 2.95 and 3.93 Å."}]}, {"charge": 0, "method": "HSE06", "net_spin_μB": 1, "structure": "One P lies 0.19 Å along the normal and 1.03 Å sideways from a site of Mo, with 4 Te at 2.61 Å and 2 Mo at 2.73 Å. From it, that site's other neighbours are 2 Te at 2.97 and 3.85 Å. Of the host's atoms, these have drawn together: Te–Te from 3.57 to 3.14 Å.", "largest_moments_μB": ["Mo 0.60", "Mo 0.59", "Te 0.50", "Mo -0.42", "Mo -0.41", "Te 0.19", "Mo 0.17"], "Bader_charges_e": ["P -0.29"], "one_electron_levels_in_the_gap_eV": {"HSE06": ["0.16: up, filled, 69% on Mo, 30% on Te", "1.12: up, empty, 57% on Te, 36% on Mo, 7% on P", "1.48: up, empty, 75% on Mo, 23% on Te", "0.14 (×2): down, filled, 55% on Mo, 42% on Te", "0.92: down, empty, 65% on Te, 34% on Mo", "1.34: down, empty, 48% on Mo, 47% on Te, 5% on P", "1.46: down, empty, 74% on Mo, 23% on Te"], "r²SCAN+rVV10 with spin–orbit coupling": ["0.11 (×2): filled", "0.45: empty", "0.75: empty", "0.89: empty", "0.96 (×2): empty"]}, "nearest_atoms": ["P 0.00 0.00 -0.21", "Te 2.42 -1.39 -1.22", "Te -1.02 -1.68 -1.93", "Te 0.94 1.72 -1.93", "Te -0.87 -1.61 1.66", "Te 0.96 1.56 1.66", "Mo -2.68 -0.50 -0.08", "Mo -0.91 2.57 -0.09", "Te 2.80 -1.61 1.89", "Te -2.65 1.54 -1.89", "Te -2.62 1.52 1.74", "Mo 4.54 -0.53 0.12", "Mo 2.73 -3.66 0.12", "Mo 2.70 2.67 -0.05", "Mo -0.97 -3.67 -0.05"], "next_states_found": [{"higher_by_eV": {"HSE06": 0.31}, "net_spin_μB": 3, "structure": "One P lies 1.09 Å sideways from a site of Mo, with 4 Te at 2.59 (×2) and 2.63 (×2) Å and 2 Mo at 2.68 and 2.71 Å. From it, that site's other neighbours are 2 Te at 3.55 Å. Its moments are opposed (a broken-symmetry state), so this isn't a true gap between multiplets."}]}, {"charge": -1, "method": "HSE06", "net_spin_μB": 0, "structure": "One P lies 0.20 Å along the normal and 1.01 Å sideways from a site of Mo, with 5 Te at 2.60 (×2), 2.62 (×2) and 2.90 Å and 2 Mo at 2.74 Å. From it, that site's other neighbours are 1 Te at 3.94 Å.", "largest_moments_μB": ["Mo 0.52", "Mo 0.52", "Mo -0.50", "Mo -0.50", "Mo 0.14", "Mo 0.12", "Mo 0.12"], "Bader_charges_e": ["P -0.27"], "one_electron_levels_in_the_gap_eV": {"HSE06": ["0.09: up, filled, 61% on Mo, 37% on Te", "0.25: up, filled, 68% on Mo, 30% on Te", "0.30: up, filled, 71% on Te, 26% on Mo", "1.27: up, empty, 57% on Te, 37% on Mo, 6% on P", "0.13: down, filled, 60% on Te, 35% on Mo, 5% on P", "0.18: down, filled, 72% on Mo, 27% on Te", "0.40: down, filled, 59% on Te, 39% on Mo", "1.43: down, empty, 51% on Mo, 43% on Te, 5% on P", "1.49: down, empty, 75% on Mo, 23% on Te"], "r²SCAN+rVV10 with spin–orbit coupling": ["0.01 (×2): filled", "0.19 (×2): filled", "0.28 (×2): filled", "0.94 (×2): empty"]}, "charge_correction_eV": 0.63, "nearest_atoms": ["P 0.00 0.00 -0.21", "Te 2.37 -1.37 -1.18", "Te -0.85 -1.60 1.64", "Te 0.96 1.54 1.64", "Te 0.93 1.74 -1.95", "Te -1.04 -1.67 -1.95", "Mo -0.91 2.58 -0.09", "Mo -2.69 -0.50 -0.09", "Te 2.81 -1.62 2.03", "Te -2.66 1.54 -1.89", "Te -2.62 1.51 1.72", "Mo 2.72 -3.64 0.12", "Mo 4.51 -0.53 0.12", "Mo 2.67 2.69 -0.06", "Mo -1.00 -3.66 -0.06"], "next_states_found": [{"higher_by_eV": {"HSE06": 0.21}, "net_spin_μB": 2, "structure": "One P lies 1.00 Å sideways from a site of Mo, with 4 Te at 2.65 Å and 2 Mo at 2.74 Å. From it, that site's other neighbours are 2 Te at 3.45 Å. Its moments are opposed (a broken-symmetry state), so this isn't a true gap between multiplets."}]}, {"charge": -2, "method": "HSE06", "net_spin_μB": 1, "structure": "One P lies 0.12 Å along the normal and 0.99 Å sideways from a site of Mo, with 4 Te at 2.62 (×2) and 2.66 (×2) Å and 2 Mo at 2.76 Å. From it, that site's other neighbours are 2 Te at 3.18 and 3.88 Å.", "largest_moments_μB": ["Mo 0.72", "Mo 0.72", "Mo -0.55", "Mo -0.55", "Te 0.30", "Mo 0.15", "Mo 0.11"], "Bader_charges_e": ["P -0.20"], "one_electron_levels_in_the_gap_eV": {"HSE06": ["0.10: up, filled, 63% on Mo, 36% on Te", "0.25: up, filled, 69% on Mo, 29% on Te", "0.35: up, filled, 74% on Te, 23% on Mo", "0.81: up, filled, 63% on Te, 30% on Mo, 7% on P", "0.25: down, filled, 71% on Mo, 28% on Te", "0.36: down, filled, 66% on Te, 28% on Mo, 7% on P", "0.61: down, filled, 65% on Te, 32% on Mo", "1.49: down, empty, 48% on Mo, 48% on Te"], "r²SCAN+rVV10 with spin–orbit coupling": ["0.07: filled", "0.18: filled", "0.21: filled", "0.25: filled", "0.30: filled", "0.46: filled", "0.67: filled", "1.03: empty"]}, "charge_correction_eV": 2.6, "nearest_atoms": ["P 0.00 0.00 -0.14", "Te -2.51 -1.45 -1.45", "Te -0.90 1.60 1.73", "Te 0.93 -1.58 1.73", "Te 1.05 -1.65 -1.94", "Te -0.90 1.74 -1.94", "Mo 2.71 -0.51 -0.07", "Mo 0.92 2.60 -0.07", "Te -2.81 -1.62 1.99", "Te 2.67 1.54 -1.86", "Te 2.64 1.52 1.74", "Mo -2.74 -3.61 0.07", "Mo -4.49 -0.57 0.07", "Mo -2.63 2.72 -0.04", "Mo 1.04 -3.63 -0.04"], "next_states_found": [{"higher_by_eV": {"HSE06": 0.19}, "net_spin_μB": 3, "structure": "One P lies 0.96 Å sideways from a site of Mo, with 4 Te at 2.63 Å and 2 Mo at 2.77 Å. From it, that site's other neighbours are 2 Te at 3.60 Å."}]}], "lowest_neutral_shapes_of_the_search": [{"method": "r²SCAN+rVV10, roughly, in the small cell", "above_the_lowest_eV": 0.0, "net_spin_μB": 1, "structure": "One P lies 0.23 Å along the normal and 1.03 Å sideways from a site of Mo, with 4 Te at 2.61 (×3) and 2.66 Å and 2 Mo at 2.69 and 2.73 Å. From it, that site's other neighbours are 2 Te at 2.99 and 3.96 Å."}, {"method": "r²SCAN+rVV10, roughly, in the small cell", "above_the_lowest_eV": 0.24, "net_spin_μB": 3, "structure": "One P lies 1.12 Å sideways from a site of Mo, with 4 Te at 2.62 (×2) and 2.65 (×2) Å and 2 Mo at 2.67 Å. From it, that site's other neighbours are 2 Te at 3.58 Å."}, {"method": "r²SCAN+rVV10, roughly, in the small cell", "above_the_lowest_eV": 0.59, "net_spin_μB": 1, "structure": "One P lies 0.77 Å along the normal and 0.08 Å sideways from a site of Mo, with 3 Te at 2.46 (×2) and 2.53 Å. From it, that site's other neighbours are 3 Te at 3.19, 3.28 and 3.30 Å."}], "run_times": ["r²SCAN+rVV10 single point in our DFT code (36 atoms): 14 s on 4 vCPUs (AMD EPYC).", "r²SCAN+rVV10 rough relaxations of the search, up to eight in turn, in our DFT code, 24 runs (36 atoms): 41 to 4,226 s each on 4 vCPUs (AMD EPYC, Intel Xeon).", "relaxations with a learned potential, and not DFT (36 atoms): 7 s on one shared H100.", "relaxations with the learned potential PET-MAD, and not DFT (36 atoms): 73 s on 16 vCPUs (AMD EPYC).", "r²SCAN+rVV10 single point in our DFT code, 7 runs (108 atoms): 43 to 222 s each on 16 vCPUs (AMD EPYC, Intel Xeon).", "r²SCAN+rVV10 relaxation in our DFT code, 16 runs (108 atoms): 73 to 1,939 s each on 16 vCPUs (AMD EPYC, Intel Xeon).", "HSE06 single point in our DFT code (108 atoms): 14 s on one H100.", "HSE06 relaxation in our DFT code, 12 runs (108 atoms): 14 to 45 s each on one H200.", "HSE06 relaxation in our DFT code, 8 runs (108 atoms): 15 to 77 s each on one H100.", "HSE06 search for a lower electronic state in our DFT code, 3 runs (108 atoms): 52 to 70 s each on one H100.", "r²SCAN+rVV10 search for a lower electronic state in our DFT code, 7 runs (108 atoms): 348 to 4,177 s each on 16 vCPUs (AMD EPYC, Intel Xeon).", "screened hybrid single point in our DFT code (108 atoms): 31 s on one H200.", "screened hybrid single point with a search for a lower electronic state in our DFT code (108 atoms): 3,501 s on 32 vCPUs (AMD EPYC).", "rev-vdW-DF2 single point in our DFT code (108 atoms): 26 s on 16 vCPUs (AMD EPYC).", "rev-vdW-DF2 relaxation with a search for a lower electronic state in our DFT code, 5 runs (108 atoms): 102 to 662 s each on 16 vCPUs (AMD EPYC, Intel Xeon).", "r²SCAN+rVV10 spin–orbit single point in our DFT code (108 atoms): 15 s on one H200.", "r²SCAN+rVV10 spin–orbit single point with a search for a lower electronic state in our DFT code (108 atoms): 2,183 s on 32 vCPUs (AMD EPYC 9755).", "screened hybrid single point with a search for a lower electronic state in our DFT code, 4 runs (108 atoms): 128 to 179 s each on one H200.", "r²SCAN+rVV10 spin–orbit single point with a search for a lower electronic state in our DFT code, 3 runs (108 atoms): 26 to 71 s each on one H200.", "HSE06 search for a lower electronic state in our DFT code, 3 runs (108 atoms): 49 to 59 s each on one H200.", "r²SCAN+rVV10 spin–orbit single point with a search for a lower electronic state in our DFT code (108 atoms): 64 s on one H100."]}